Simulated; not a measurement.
{"formula": "Ca5Ga6O14", "space_group": "Cmc2_1", "property": "point defect", "of": {"defect": "O vacancy", "site": ["O", "8b", 0.1608, 0.1494, 0.9096]}, "method": {"name": "HSE06 supercell at one k-point, with the atoms held where r²SCAN left them after a search in PBEsol, and corrected for its size", "program": "VASP 6.6.1, with our DFT code for the band gap and the permittivities, and pydefect 0.10.1 for the correction", "known_error": "Seven anion vacancies' levels were 0.5 eV from measured ones on average."}, "notes": ["The remaining notes are on the crystal's structure and ground state.", "The gap in r²SCAN is typically 20 to 30% too narrow, by our tests."], "caution": "Some of these results are doubtful; see the notes after them.", "structure": {"cell": {"a": 11.49, "b": 11.269, "c": 10.473}, "sites": [["Ca", "4a", 0, 0.0268, 0], ["Ca", "8b", 0.1427, 0.316, 0.0452], ["Ca", "8b", 0.1586, 0.3999, 0.4974], ["Ga", "4a", 0, 0.1997, 0.3049], ["Ga", "4a", 0, 0.4997, 0.2799], ["Ga", "8b", 0.1437, 0.1453, 0.7371], ["Ga", "8b", 0.244, 0.097, 0.2687], ["O", "4a", 0, 0.1129, 0.6723], ["O", "4a", 0, 0.2005, 0.1314], ["O", "4a", 0, 0.3534, 0.3672], ["O", "4a", 0, 0.4884, 0.1082], ["O", "8b", 0.1253, 0.1245, 0.3794], ["O", "8b", 0.1263, 0.4342, 0.8665], ["O", "8b", 0.1608, 0.1494, 0.9096], ["O", "8b", 0.2138, 0.2781, 0.6626], ["O", "8b", 0.2346, 0.028, 0.654]], "relaxed_in": "r²SCAN", "starting_structure": "a calculated one from the Materials Project"}, "values": {"host_band_gap_eV": 4.91, "stable_charges": [2, 0], "further_charges_may_be_stable": true, "transition_levels": [{"charges": "+2/0", "above_valence_band_eV": 2.83, "below_conduction_band_eV": 2.07}]}, "ground_state": {"method": "r²SCAN", "program": "our DFT code", "energy_above_hull_meV_per_atom": 2, "magnetic_order": "none"}, "notes_on_the_results": {"notes": ["Charges from +2 to 0 were calculated, in a supercell of 100 atoms whose images lie 11.3 Å apart. There, at one mean-value k-point, away from Γ, VASP relaxed nine defect structures with PBEsol, and then, with r²SCAN, the best at each charge that the defect held. A relaxation stops, often at its first step in the second functional, once it is predicted to gain under 4 meV more in the first or 8 meV in the second, and that gain is counted. One that runs out of steps may have up to 50 meV left. The size correction (after Kumagai and Oba) uses a static permittivity of 7.8 to 11.8 by axis. Of three sites it is on the one that is lowest at a charge of +2, by 1.13 and 1.27 eV in PBEsol. Its other charges were started only there, and on another site its levels may differ. Of the nine sites that O has, only three were calculated.", "VASP then ran HSE06 on three of the defect's structures and on the perfect cell, with the atoms held. Those are the states that were stable in r²SCAN or might become so, and the hybrid hasn't tested any other charge. The valence-band top is the perfect cell's highest level, moved by r²SCAN's step from its k-point to the true top, and the gap of 4.9 eV is HSE06's by our DFT code.", "As the Fermi level rises through the gap, the defect's charge goes from +2 to 0. (+2/0) lies 2.83 eV above the valence-band top and 2.07 eV below the conduction-band bottom. It takes more than one electron at once (negative U), and there the charge +1 lies 0.85 eV higher. No negative state was found to be stable in the gap.", "Counting from the valence-band top, the study from r²SCAN's energies, in the same gap, has (+2/0) at 2.67 eV.", "At a charge of +2, one Ga atom nearby moves 1.4 Å away from the site, and then has 4 O at 1.77 to 2.03 Å. At a charge of 0, one O atom nearby moves 3.1 Å, into the empty site (so that the vacancy is then on that atom's site), and then has 1 Ga at 1.86 Å and 3 Ca at 2.31 to 2.54 Å.", "No run was made at a negative charge, since the search stops where PBEsol shows no level of the defect's own for more electrons, so such a state isn't ruled out.", "At a charge of 0 the vacancy has moved from the site that is named to a neighbouring one, which may be of another kind. Only the nearest neighbours are listed, so longer bonds may be left out.", "HSE06 often makes so wide a gap too narrow, by a few tenths of an eV or, in the widest, by over 2 eV, so levels may lie further from one edge or both than is given, and one just inside the true gap may be missed."]}, "run_times": {"this_property": ["Our DFT code, r²SCAN single point (50 atoms, 16 k-points): 30 s on 4 vCPUs (AMD EPYC).", "Our DFT code, HSE06 single point with band energies (50 atoms, 8 k-points, bands at 1 k-point): 5.7 min on 16 vCPUs (AMD EPYC).", "Our DFT code, r²SCAN single point with band energies (50 atoms, 32 k-points, bands at 4 k-points): 14 s on 16 vCPUs (AMD EPYC).", "Our DFT code, r²SCAN DFPT Γ-point phonons, permittivity and Born charges with their ground state (50 atoms, 16 k-points, further k-points of its own for the field's response): 5.0 min on 16 vCPUs (AMD EPYC).", "pydefect, finite-size charge corrections, 11 runs: 2 to 4 s each on 4 vCPUs, summing to 28 s.", "Its runs, timed or not, include those on the perfect crystal, and the semilocal search for the defect's structures."]}}